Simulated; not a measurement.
{"material": "monolayer BiOBr on HfSiS", "family": "contacts to monolayer semiconductors", "design": {"channel": "BiOBr", "contact": "HfSiS", "face": null}, "system": "monolayer BiOBr on HfSiS", "channel": "BiOBr", "contact": "HfSiS", "contact_structure": "ZrSiS type", "contact_face": "(001)", "method": "One unstrained sheet on a slab of the contact, relaxed in r²SCAN+rVV10 by our DFT code, with 0.1 eV of Gaussian smearing, from a structure that the learned potential PET-MAD had chosen and relaxed. The Fermi level and the electrostatic potential are from r²SCAN+rVV10 single points in our DFT code. The work of separation is from r²SCAN+rVV10 single points on the whole and its two parts, in our DFT code. The free sheet's HSE06 band edges, from our DFT code, with spin–orbit shifts from HSE06 runs with and without the coupling in our DFT code, are placed by the electrostatic potential at the sheet's innermost atoms. The values are the cells' weighted mean. The check against measurements used spin–orbit shifts from r²SCAN+rVV10 in VASP, and wasn't repeated with the shifts that are used here.", "check_against_measurements": {"summary": "Against published spectra of 18 monolayers on clean conductors (such as those of Bruix et al.), hole barriers were 0.20 eV off (root mean square, and 0.64 at worst), and the change from one channel to another 0.13 eV off, while three monolayer transistors' electron barriers (Xing et al. and Liu et al.) were 0.16 to 0.63 eV under the calculated ones. The change from one contact to another is much less sure: in those spectra it was 0.23 eV off, no better than predicting no change (0.20), and in devices, mostly of thicker flakes that were calculated as one sheet, it was 0.34 eV off against 0.42, a gain that rests on one laboratory's series, with only 5 of 14 large calculated changes measured at half their size or more. One more measured contact gave no result, as its relaxation didn't settle. A later comparison, with one spectrum each of MoSSe, WSSe, PtTe₂, phosphorene, arsenene and PbI₂ (such as that of Sakano et al.), was worse: their hole barriers were 0.38 eV off (0.73 for phosphorene), and a change of channel 0.41 eV, against 0.73 for predicting none. Beyond those, only the dichalcogenides of Mo and W, PtSe₂, InSe and GaSe were compared. The other properties, the metallic compounds and most of the other contacts weren't.", "properties": {"electron barrier": {"bar": "missed, with an error of 0.23 eV in a change of contact in spectra, against 0.20 for predicting no change, though it met the bar in devices and, over all the spectra, for a change of channel", "least_change_taken_as_resolved": "0.45 eV"}, "hole barrier": {"bar": "missed, with an error of 0.23 eV in a change of contact in spectra, against 0.20 for predicting no change, though it met the bar in devices and, over all the spectra, for a change of channel", "least_change_taken_as_resolved": "0.45 eV"}}, "failed": {"a barrier's change between two contacts, against spectra": "an error in a change of 0.23 eV, against a bar of 0.40 and 0.20 for predicting no change, though it beat that against devices"}}, "limits": "This is an ideal, clean and static contact to an undoped sheet, unlike a metal that is evaporated straight onto one. The free sheet's edges are moved rigidly, which leaves out the contact's screening of the gap and the mixing of their states. Barriers read from transistors can be far lower. Only pure Fe, Co and Ni have spin, and no charge density wave is looked for, though a contact's free top layer can relax into one. The sheet can shift one thin slab's work function by up to about 0.3 eV.", "caution": "Some of these results are doubtful; see the notes after them.", "definitions": "The electron barrier is the sheet's conduction edge less the Fermi level, and the hole barrier the Fermi level less its valence edge. The spacing is between the two facing planes of atoms. The work of separation parts the two without letting either relax.", "free_sheet": {"structure": "matlockite type", "lattice_A": [3.898, 3.898], "ionisation_energy_eV": 7.879, "electron_affinity_eV": 4.886}, "values": {"electron_barrier_eV": -0.144, "hole_barrier_eV": 3.137, "work_function_of_slab_underside_eV": 4.744, "vacuum_level_change_on_adding_sheet_eV": 0.023, "rigid_work_of_separation_J_per_m2": 0.23, "spacing_between_outer_planes_A": 3.348}, "cells": [{"contact_thickness": "2 layers", "contact_strains": [-0.0093, -0.0093], "area_A2": 60.79, "weight": 0.826, "values": {"electron_barrier_eV": -0.151, "hole_barrier_eV": 3.145, "work_function_of_slab_underside_eV": 4.723, "vacuum_level_change_on_adding_sheet_eV": 0.035, "rigid_work_of_separation_J_per_m2": 0.23, "spacing_between_outer_planes_A": 3.35}, "largest_force_eV_per_A": 0.036, "structure_from_learned_potential": {"cell_A": [[7.797, 0.0, 0.0], [0.0, 7.797, 0.0], [0.0, 0.0, 37.359]], "symbols": ["Bi", "Br", "Bi", "O", "O", "Br", "Bi", "Br", "Bi", "O", "O", "Br", "Bi", "Br", "Bi", "O", "O", "Br", "Bi", "Br", "Bi", "O", "O", "Br", "S", "S", "S", "S", "S", "Hf", "Hf", "Hf", "Hf", "Hf", "Si", "Si", "Si", "Si", "Si", "Si", "Si", "Si", "Si", "Si", "Hf", "Hf", "Hf", "Hf", "Hf", "S", "S", "S", "S", "S", "S", "S", "S", "S", "S", "Hf", "Hf", "Hf", "Hf", "Hf", "Si", "Si", "Si", "Si", "Si", "Si", "Si", "Si", "Si", "Si", "Hf", "Hf", "Hf", "Hf", "Hf", "S", "S", "S", "S", "S"], "positions_A": [[6.669, 0.273, 28.752], [8.617, 2.222, 30.358], [8.616, 2.221, 26.25], [6.671, 2.225, 27.49], [8.616, 0.276, 27.49], [6.622, 0.296, 24.624], [6.669, 4.172, 28.752], [8.617, 6.12, 30.358], [8.616, 6.12, 26.25], [6.67, 6.124, 27.496], [8.621, 4.17, 27.49], [6.694, 4.218, 24.624], [10.568, 0.274, 28.753], [12.516, 2.222, 30.358], [12.514, 2.222, 26.251], [10.565, 2.22, 27.49], [12.512, 0.276, 27.496], [10.541, 0.227, 24.611], [10.567, 4.173, 28.752], [12.516, 6.12, 30.359], [12.514, 6.12, 26.248], [10.566, 6.118, 27.496], [12.519, 4.17, 27.496], [10.614, 4.148, 24.612], [6.237, 3.104, 21.282], [3.12, 1.571, 21.287], [0.014, -0.002, 21.282], [4.681, 6.236, 21.314], [1.546, 4.679, 21.287], [3.899, 3.899, 20.318], [0.782, 2.338, 20.307], [5.46, 0.775, 20.316], [2.344, 7.017, 20.319], [7.016, 5.455, 20.316], [4.676, 2.338, 18.18], [1.559, 0.778, 18.18], [6.236, 7.016, 18.182], [3.118, 5.458, 18.182], [-0.003, 3.898, 18.179], [5.456, 4.679, 18.182], [2.338, 3.12, 18.18], [7.016, 1.558, 18.179], [3.898, -0.0, 18.182], [0.779, 6.238, 18.18], [6.238, 3.119, 16.043], [3.119, 1.559, 16.043], [0.0, 0.0, 16.043], [4.678, 6.238, 16.043], [1.559, 4.678, 16.043], [3.898, 3.898, 15.132], [0.78, 2.339, 15.132], [5.458, 0.78, 15.132], [2.339, 7.017, 15.132], [7.017, 5.458, 15.132], [6.238, 3.119, 13.173], [3.119, 1.559, 13.173], [0.0, 0.0, 13.173], [4.678, 6.238, 13.173], [1.559, 4.678, 13.173], [3.898, 3.898, 12.264], [0.78, 2.339, 12.264], [5.458, 0.78, 12.264], [2.339, 7.017, 12.264], [7.017, 5.458, 12.264], [4.678, 2.339, 10.124], [1.559, 0.78, 10.124], [6.238, 7.017, 10.124], [3.119, 5.458, 10.124], [0.0, 3.898, 10.124], [5.458, 4.678, 10.124], [2.339, 3.119, 10.124], [7.017, 1.559, 10.124], [3.898, 0.0, 10.124], [0.78, 6.238, 10.124], [6.238, 3.119, 7.997], [3.119, 1.559, 7.997], [0.0, 0.0, 7.997], [4.678, 6.238, 7.997], [1.559, 4.678, 7.997], [3.898, 3.898, 7.0], [0.78, 2.339, 7.0], [5.458, 0.78, 7.0], [2.339, 7.017, 7.0], [7.017, 5.458, 7.0]]}, "structure_after_dft": {"cell_A": [[7.797, 0.0, 0.0], [0.0, 7.797, 0.0], [0.0, 0.0, 37.359]], "symbols": ["Bi", "Br", "Bi", "O", "O", "Br", "Bi", "Br", "Bi", "O", "O", "Br", "Bi", "Br", "Bi", "O", "O", "Br", "Bi", "Br", "Bi", "O", "O", "Br", "S", "S", "S", "S", "S", "Hf", "Hf", "Hf", "Hf", "Hf", "Si", "Si", "Si", "Si", "Si", "Si", "Si", "Si", "Si", "Si", "Hf", "Hf", "Hf", "Hf", "Hf", "S", "S", "S", "S", "S", "S", "S", "S", "S", "S", "Hf", "Hf", "Hf", "Hf", "Hf", "Si", "Si", "Si", "Si", "Si", "Si", "Si", "Si", "Si", "Si", "Hf", "Hf", "Hf", "Hf", "Hf", "S", "S", "S", "S", "S"], "positions_A": [[6.668, 0.27, 28.745], [8.618, 2.221, 30.332], [8.618, 2.221, 26.248], [6.671, 2.224, 27.492], [8.616, 0.274, 27.492], [6.638, 0.286, 24.665], [6.667, 4.171, 28.745], [8.618, 6.12, 30.333], [8.618, 6.119, 26.243], [6.67, 6.122, 27.495], [8.621, 4.169, 27.492], [6.691, 4.196, 24.661], [10.569, 0.271, 28.746], [12.516, 2.221, 30.333], [12.516, 2.222, 26.243], [10.566, 2.218, 27.492], [12.513, 0.273, 27.495], [10.552, 0.241, 24.654], [10.568, 4.172, 28.746], [12.516, 6.119, 30.334], [12.516, 6.12, 26.236], [10.567, 6.117, 27.495], [12.519, 4.169, 27.495], [10.6, 4.155, 24.657], [6.233, 3.106, 21.299], [3.122, 1.575, 21.305], [0.014, -0.0, 21.299], [4.68, 6.238, 21.339], [1.546, 4.685, 21.306], [3.898, 3.902, 20.308], [0.779, 2.342, 20.304], [5.458, 0.779, 20.307], [2.342, 7.02, 20.308], [7.016, 5.459, 20.307], [4.678, 2.34, 18.175], [1.561, 0.781, 18.174], [6.238, 7.017, 18.176], [3.119, 5.46, 18.176], [-0.001, 3.9, 18.173], [5.457, 4.679, 18.176], [2.339, 3.121, 18.174], [7.017, 1.559, 18.173], [3.9, 0.001, 18.176], [0.78, 6.239, 18.175], [6.238, 3.119, 16.016], [3.119, 1.559, 16.016], [0.0, 0.0, 16.016], [4.678, 6.238, 16.016], [1.559, 4.678, 16.016], [3.898, 3.898, 15.121], [0.78, 2.339, 15.121], [5.458, 0.78, 15.121], [2.339, 7.017, 15.121], [7.017, 5.458, 15.121], [6.238, 3.119, 13.186], [3.119, 1.559, 13.186], [0.0, 0.0, 13.186], [4.678, 6.238, 13.186], [1.559, 4.678, 13.186], [3.898, 3.898, 12.293], [0.78, 2.339, 12.293], [5.458, 0.78, 12.293], [2.339, 7.017, 12.293], [7.017, 5.458, 12.293], [4.678, 2.339, 10.133], [1.559, 0.78, 10.133], [6.238, 7.017, 10.133], [3.119, 5.458, 10.133], [0.0, 3.898, 10.133], [5.458, 4.678, 10.133], [2.339, 3.119, 10.133], [7.017, 1.559, 10.133], [3.898, 0.0, 10.133], [0.78, 6.238, 10.133], [6.238, 3.119, 7.999], [3.119, 1.559, 7.999], [0.0, 0.0, 7.999], [4.678, 6.238, 7.999], [1.559, 4.678, 7.999], [3.898, 3.898, 6.988], [0.78, 2.339, 6.988], [5.458, 0.78, 6.988], [2.339, 7.017, 6.988], [7.017, 5.458, 6.988]]}}, {"contact_thickness": "2 layers", "contact_strains": [0.0443, 0.0443], "area_A2": 121.58, "weight": 0.174, "values": {"electron_barrier_eV": -0.107, "hole_barrier_eV": 3.1, "work_function_of_slab_underside_eV": 4.843, "vacuum_level_change_on_adding_sheet_eV": -0.034, "rigid_work_of_separation_J_per_m2": 0.226, "spacing_between_outer_planes_A": 3.342}, "largest_force_eV_per_A": 0.004, "structure_from_learned_potential": {"cell_A": [[7.797, 7.797, 0.0], [-7.797, 7.797, 0.0], [0.0, 0.0, 36.799]], "symbols": ["Bi", "Br", "Bi", "O", "O", "Br", "Bi", "Br", "Bi", "O", "O", "Br", "Bi", "Br", "Bi", "O", "O", "Br", "Bi", "Br", "Bi", "O", "O", "Br", "Bi", "Br", "Bi", "O", "O", "Br", "Bi", "Br", "Bi", "O", "O", "Br", "Bi", "Br", "Bi", "O", "O", "Br", "Bi", "Br", "Bi", "O", "O", "Br", "S", "S", "S", "S", "S", "S", "S", "S", "S", "Hf", "Hf", "Hf", "Hf", "Hf", "Hf", "Hf", "Hf", "Hf", "Si", "Si", "Si", "Si", "Si", "Si", "Si", "Si", "Si", "Si", "Si", "Si", "Si", "Si", "Si", "Si", "Si", "Si", "Hf", "Hf", "Hf", "Hf", "Hf", "Hf", "Hf", "Hf", "Hf", "S", "S", "S", "S", "S", "S", "S", "S", "S", "S", "S", "S", "S", "S", "S", "S", "S", "S", "Hf", "Hf", "Hf", "Hf", "Hf", "Hf", "Hf", "Hf", "Hf", "Si", "Si", "Si", "Si", "Si", "Si", "Si", "Si", "Si", "Si", "Si", "Si", "Si", "Si", "Si", "Si", "Si", "Si", "Hf", "Hf", "Hf", "Hf", "Hf", "Hf", "Hf", "Hf", "Hf", "S", "S", "S", "S", "S", "S", "S", "S", "S"], "positions_A": [[2.52, 10.846, 28.177], [4.463, 12.793, 29.789], [4.471, 12.795, 25.68], [2.519, 12.794, 26.902], [4.466, 10.849, 26.912], [2.526, 10.805, 23.962], [2.52, 14.744, 28.182], [4.47, 16.688, 29.794], [4.466, 16.696, 25.686], [2.52, 16.69, 26.933], [4.467, 14.738, 26.918], [2.523, 14.807, 23.998], [6.419, 6.948, 28.187], [8.365, 8.89, 29.794], [8.366, 8.899, 25.687], [6.415, 8.896, 26.928], [8.369, 6.94, 26.916], [6.384, 6.951, 24.044], [6.418, 10.846, 28.188], [8.362, 12.796, 29.799], [8.366, 12.794, 25.687], [6.407, 12.794, 26.929], [8.364, 10.842, 26.943], [6.476, 10.851, 24.055], [6.419, 14.745, 28.187], [8.367, 16.698, 29.792], [8.364, 16.688, 25.683], [6.421, 16.694, 26.926], [8.366, 14.752, 26.936], [6.452, 14.737, 24.054], [6.419, 18.642, 28.186], [8.371, 20.59, 29.788], [8.361, 20.592, 25.678], [6.43, 20.591, 26.924], [8.369, 18.647, 26.909], [6.36, 18.641, 24.039], [10.317, 10.847, 28.194], [12.27, 12.795, 29.798], [12.261, 12.793, 25.686], [10.318, 12.796, 26.95], [12.268, 10.843, 26.94], [10.31, 10.879, 24.131], [10.317, 14.744, 28.19], [12.264, 16.696, 29.792], [12.265, 16.688, 25.683], [10.316, 16.696, 26.919], [12.268, 14.75, 26.934], [10.313, 14.69, 24.099], [0.014, 10.389, 20.789], [2.604, 7.81, 20.775], [5.192, 5.192, 20.815], [-2.606, 7.803, 20.793], [0.01, 5.192, 20.819], [2.604, 2.585, 20.766], [-5.195, 5.192, 20.791], [-2.609, 2.592, 20.786], [0.011, 0.005, 20.796], [0.005, 7.798, 19.892], [2.604, 5.198, 19.892], [-2.595, 10.394, 19.892], [-2.596, 5.197, 19.891], [0.004, 2.597, 19.892], [-5.194, 7.796, 19.893], [2.603, 10.396, 19.896], [5.202, 7.798, 19.891], [0.005, 12.994, 19.892], [1.301, 9.1, 17.794], [3.901, 6.5, 17.797], [-1.297, 11.699, 17.798], [-1.297, 6.5, 17.799], [1.301, 3.902, 17.797], [-3.896, 9.098, 17.794], [-3.896, 3.902, 17.795], [-1.297, 1.302, 17.796], [-6.496, 6.499, 17.796], [-1.299, 9.096, 17.796], [1.299, 6.496, 17.797], [3.9, 3.898, 17.796], [-3.898, 6.496, 17.796], [-1.299, 3.898, 17.798], [1.299, 1.298, 17.794], [1.3, 11.695, 17.795], [3.899, 9.096, 17.793], [6.498, 6.496, 17.798], [0.0, 10.396, 15.693], [2.599, 7.797, 15.693], [5.198, 5.198, 15.693], [-2.599, 7.797, 15.693], [0.0, 5.198, 15.693], [2.599, 2.599, 15.693], [-5.198, 5.198, 15.693], [-2.599, 2.599, 15.693], [0.0, 0.0, 15.693], [0.0, 7.797, 14.848], [2.599, 5.198, 14.848], [-2.599, 10.396, 14.848], [-2.599, 5.198, 14.848], [0.0, 2.599, 14.848], [-5.198, 7.797, 14.848], [2.599, 10.396, 14.848], [5.198, 7.797, 14.848], [0.0, 12.995, 14.848], [0.0, 10.396, 12.966], [2.599, 7.797, 12.966], [5.198, 5.198, 12.966], [-2.599, 7.797, 12.966], [0.0, 5.198, 12.966], [2.599, 2.599, 12.966], [-5.198, 5.198, 12.966], [-2.599, 2.599, 12.966], [0.0, 0.0, 12.966], [0.0, 7.797, 12.124], [2.599, 5.198, 12.124], [-2.599, 10.396, 12.124], [-2.599, 5.198, 12.124], [0.0, 2.599, 12.124], [-5.198, 7.797, 12.124], [2.599, 10.396, 12.124], [5.198, 7.797, 12.124], [0.0, 12.995, 12.124], [1.3, 9.096, 10.017], [3.898, 6.497, 10.017], [-1.3, 11.695, 10.017], [-1.3, 6.497, 10.017], [1.3, 3.898, 10.017], [-3.898, 9.096, 10.017], [-3.898, 3.898, 10.017], [-1.3, 1.3, 10.017], [-6.497, 6.497, 10.017], [-1.3, 9.096, 10.017], [1.3, 6.497, 10.017], [3.898, 3.898, 10.017], [-3.898, 6.497, 10.017], [-1.3, 3.898, 10.017], [1.3, 1.3, 10.017], [1.3, 11.695, 10.017], [3.898, 9.096, 10.017], [6.497, 6.497, 10.017], [0.0, 10.396, 7.921], [2.599, 7.797, 7.921], [5.198, 5.198, 7.921], [-2.599, 7.797, 7.921], [0.0, 5.198, 7.921], [2.599, 2.599, 7.921], [-5.198, 5.198, 7.921], [-2.599, 2.599, 7.921], [0.0, 0.0, 7.921], [0.0, 7.797, 7.0], [2.599, 5.198, 7.0], [-2.599, 10.396, 7.0], [-2.599, 5.198, 7.0], [0.0, 2.599, 7.0], [-5.198, 7.797, 7.0], [2.599, 10.396, 7.0], [5.198, 7.797, 7.0], [0.0, 12.995, 7.0]]}, "structure_after_dft": {"cell_A": [[7.797, 7.797, 0.0], [-7.797, 7.797, 0.0], [0.0, 0.0, 36.799]], "symbols": ["Bi", "Br", "Bi", "O", "O", "Br", "Bi", "Br", "Bi", "O", "O", "Br", "Bi", "Br", "Bi", "O", "O", "Br", "Bi", "Br", "Bi", "O", "O", "Br", "Bi", "Br", "Bi", "O", "O", "Br", "Bi", "Br", "Bi", "O", "O", "Br", "Bi", "Br", "Bi", "O", "O", "Br", "Bi", "Br", "Bi", "O", "O", "Br", "S", "S", "S", "S", "S", "S", "S", "S", "S", "Hf", "Hf", "Hf", "Hf", "Hf", "Hf", "Hf", "Hf", "Hf", "Si", "Si", "Si", "Si", "Si", "Si", "Si", "Si", "Si", "Si", "Si", "Si", "Si", "Si", "Si", "Si", "Si", "Si", "Hf", "Hf", "Hf", "Hf", "Hf", "Hf", "Hf", "Hf", "Hf", "S", "S", "S", "S", "S", "S", "S", "S", "S", "S", "S", "S", "S", "S", "S", "S", "S", "S", "Hf", "Hf", "Hf", "Hf", "Hf", "Hf", "Hf", "Hf", "Hf", "Si", "Si", "Si", "Si", "Si", "Si", "Si", "Si", "Si", "Si", "Si", "Si", "Si", "Si", "Si", "Si", "Si", "Si", "Hf", "Hf", "Hf", "Hf", "Hf", "Hf", "Hf", "Hf", "Hf", "S", "S", "S", "S", "S", "S", "S", "S", "S"], "positions_A": [[2.519, 10.853, 28.224], [4.46, 12.801, 29.818], [4.472, 12.804, 25.725], [2.518, 12.803, 26.959], [4.467, 10.856, 26.968], [2.522, 10.829, 24.086], [2.519, 14.752, 28.228], [4.47, 16.694, 29.824], [4.467, 16.704, 25.729], [2.519, 16.7, 26.984], [4.467, 14.748, 26.972], [2.521, 14.791, 24.107], [6.417, 6.955, 28.232], [8.364, 8.895, 29.824], [8.367, 8.907, 25.729], [6.415, 8.904, 26.98], [8.367, 6.95, 26.971], [6.393, 6.956, 24.14], [6.418, 10.853, 28.233], [8.359, 12.805, 29.828], [8.368, 12.802, 25.732], [6.408, 12.803, 26.982], [8.365, 10.849, 26.995], [6.457, 10.858, 24.149], [6.418, 14.752, 28.233], [8.368, 16.71, 29.822], [8.366, 16.698, 25.727], [6.419, 16.702, 26.979], [8.366, 14.759, 26.989], [6.442, 14.745, 24.147], [6.417, 18.65, 28.232], [8.373, 20.598, 29.817], [8.363, 20.601, 25.724], [6.426, 20.6, 26.978], [8.367, 18.654, 26.966], [6.378, 18.651, 24.138], [10.316, 10.854, 28.238], [12.274, 12.804, 29.828], [12.262, 12.802, 25.731], [10.317, 12.803, 27.002], [12.266, 10.85, 26.992], [10.312, 10.878, 24.203], [10.316, 14.751, 28.236], [12.263, 16.708, 29.822], [12.266, 16.698, 25.727], [10.316, 16.703, 26.974], [12.266, 14.758, 26.987], [10.313, 14.712, 24.18], [0.014, 10.387, 20.801], [2.601, 7.815, 20.778], [5.186, 5.193, 20.827], [-2.614, 7.811, 20.806], [0.01, 5.194, 20.83], [2.601, 2.586, 20.766], [-5.197, 5.192, 20.804], [-2.616, 2.59, 20.796], [0.013, 0.013, 20.81], [0.003, 7.801, 19.872], [2.599, 5.197, 19.87], [-2.602, 10.393, 19.871], [-2.604, 5.196, 19.874], [0.002, 2.596, 19.871], [-5.198, 7.799, 19.872], [2.599, 10.395, 19.872], [5.194, 7.801, 19.872], [0.004, 12.993, 19.875], [1.298, 9.096, 17.777], [3.899, 6.498, 17.78], [-1.298, 11.696, 17.783], [-1.3, 6.497, 17.785], [1.299, 3.898, 17.78], [-3.898, 9.096, 17.776], [-3.897, 3.9, 17.779], [-1.3, 1.299, 17.78], [-6.499, 6.496, 17.781], [-1.299, 9.096, 17.78], [1.299, 6.498, 17.781], [3.899, 3.899, 17.779], [-3.897, 6.496, 17.78], [-1.301, 3.9, 17.783], [1.299, 1.299, 17.776], [1.298, 11.697, 17.78], [3.899, 9.096, 17.776], [6.498, 6.496, 17.785], [0.0, 10.396, 15.659], [2.599, 7.797, 15.659], [5.198, 5.198, 15.659], [-2.599, 7.797, 15.659], [0.0, 5.198, 15.659], [2.599, 2.599, 15.659], [-5.198, 5.198, 15.659], [-2.599, 2.599, 15.659], [0.0, 0.0, 15.659], [0.0, 7.797, 14.824], [2.599, 5.198, 14.824], [-2.599, 10.396, 14.824], [-2.599, 5.198, 14.824], [0.0, 2.599, 14.824], [-5.198, 7.797, 14.824], [2.599, 10.396, 14.824], [5.198, 7.797, 14.824], [0.0, 12.995, 14.824], [0.0, 10.396, 12.941], [2.599, 7.797, 12.941], [5.198, 5.198, 12.941], [-2.599, 7.797, 12.941], [0.0, 5.198, 12.941], [2.599, 2.599, 12.941], [-5.198, 5.198, 12.941], [-2.599, 2.599, 12.941], [0.0, 0.0, 12.941], [0.0, 7.797, 12.106], [2.599, 5.198, 12.106], [-2.599, 10.396, 12.106], [-2.599, 5.198, 12.106], [0.0, 2.599, 12.106], [-5.198, 7.797, 12.106], [2.599, 10.396, 12.106], [5.198, 7.797, 12.106], [0.0, 12.995, 12.106], [1.3, 9.096, 9.984], [3.898, 6.497, 9.984], [-1.3, 11.695, 9.984], [-1.3, 6.497, 9.984], [1.3, 3.898, 9.984], [-3.898, 9.096, 9.984], [-3.898, 3.898, 9.984], [-1.3, 1.3, 9.984], [-6.497, 6.497, 9.984], [-1.3, 9.096, 9.984], [1.3, 6.497, 9.984], [3.898, 3.898, 9.984], [-3.898, 6.497, 9.984], [-1.3, 3.898, 9.984], [1.3, 1.3, 9.984], [1.3, 11.695, 9.984], [3.898, 9.096, 9.984], [6.497, 6.497, 9.984], [0.0, 10.396, 7.892], [2.599, 7.797, 7.892], [5.198, 5.198, 7.892], [-2.599, 7.797, 7.892], [0.0, 5.198, 7.892], [2.599, 2.599, 7.892], [-5.198, 5.198, 7.892], [-2.599, 2.599, 7.892], [0.0, 0.0, 7.892], [0.0, 7.797, 6.954], [2.599, 5.198, 6.954], [-2.599, 10.396, 6.954], [-2.599, 5.198, 6.954], [0.0, 2.599, 6.954], [-5.198, 7.797, 6.954], [2.599, 10.396, 6.954], [5.198, 7.797, 6.954], [0.0, 12.995, 6.954]]}}], "notes_on_the_results": {"notes": ["in the slab's own method the sheet's conduction edge lies at +0.04 eV from the Fermi level, so with 0.1 eV of smearing electrons enter that band and hold the Fermi level there; the electron barrier uses HSE06's edge with its spin–orbit shift, which lies at −0.18 eV from that one", "a negative electron barrier means that there is none, and its size is overstated, by up to 0.18 eV, since in the slab's own method, which has no spin–orbit coupling, that band begins to fill so much later"]}, "run_times": ["starting structure from the learned potential PET-MAD, 2 runs (84 to 156 atoms): 46 to 56 s each on 16 vCPUs (AMD EPYC).", "r²SCAN+rVV10 relaxation in our DFT code (84 atoms): 393 s on 16 vCPUs (AMD EPYC).", "r²SCAN+rVV10 single point in our DFT code, 2 runs (84 to 156 atoms): 285 to 499 s each on 60 vCPUs (AMD EPYC, Intel Xeon).", "r²SCAN+rVV10 single points on the whole and its two parts in our DFT code (84 atoms): 246 s on 16 vCPUs (AMD EPYC).", "r²SCAN+rVV10 relaxation in our DFT code (156 atoms): 755 s on 60 vCPUs (AMD EPYC).", "r²SCAN+rVV10 single points on the whole and its two parts in our DFT code (156 atoms): 351 s on 60 vCPUs (Intel Xeon).", "HSE06 run on the free sheet of BiOBr for its spin–orbit shifts, without the coupling, started from r²SCAN, in our DFT code (6 atoms): 557 s on 16 vCPUs (Intel Xeon).", "HSE06 run on the free sheet of BiOBr for its spin–orbit shifts, with the coupling, started from r²SCAN, in our DFT code (6 atoms): 3,389 s on 16 vCPUs (Intel Xeon)."]}